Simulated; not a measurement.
{"formula": "SrIr", "space_group": "P6_3/mmc", "property": "relaxed structure and formation energy", "method": {"name": "r²SCAN+rVV10", "program": "dft", "known_error": "On layered crystals in our tests, it missed measured formation enthalpies by 0.08 eV per atom and volumes by 1.9% on average. Its competing phases and elements may have used any of our builds. Put on one zero, their energies agreed within 0.13 meV per atom in nine of ten, but about one magnetic run in fifty ended in another state."}, "notes": ["A learned potential took the relaxation's first steps, and DFT finished it. No distortion of lower symmetry was looked for, except any that an order of spins or orbitals brings, so the crystal may be unstable against one.", "The values with spin–orbit coupling rest on a further run, with no atom moved and the spins started along c. All the others leave it out.", "The hull is built from a list of measured and predicted phases of these elements, in the same method. Most of those were relaxed by a learned potential and then loosely by DFT, which in a few left the potential's cell as it was.", "In our tests the cohesive energies of 22 transition metals missed by 0.4 eV per atom on average, and a compound carries its elements' errors in proportion.", "The states at the Fermi level are averaged over about 0.1 eV.", "A label such as Ir1 counts that element's sites, in the structure's order.", "The magnetic orders were compared without spin–orbit coupling, which is strong on Ir, and can change which is lowest.", "r²SCAN+rVV10 can give a metal moments that are too large, or that the real one lacks, and can choose the wrong order."], "values": {"formation_energy_eV_per_atom": -0.255, "energy_above_hull_meV_per_atom": 42, "cohesive_energy_eV_per_atom": 5.03, "band_gap_eV": 0.0, "states_at_fermi_level_per_eV_per_atom": 0.73, "unenhanced_sommerfeld_coefficient_mJ_per_K2_per_mol_of_atoms": 1.72, "density_g_per_cm3": 7.05, "volume_Å3_per_atom": 32.94, "magnetic_order": "antiferromagnetic", "kind_of_order_is_decided_in_this_method": true, "net_moment_μB_per_formula_unit": 0.0, "formation_energy_with_spin_orbit_eV_per_atom": -0.255, "band_gap_with_spin_orbit_eV": 0.0, "states_at_fermi_level_with_spin_orbit_per_eV_per_atom": 0.76, "dimensions_of_bonding": 2, "is_polar": false, "nearest_neighbours_Å": {"Ir–Ir": 2.49, "Sr–Ir": 3.21}, "neighbours": {"Sr": "6 Ir at 3.21 Å", "Ir1": "3 Ir at 2.49 Å and 6 Sr at 3.21 Å", "Ir2": "3 Ir at 2.49 Å and 6 Sr at 3.21 Å"}, "lowest_mixture_of_other_formulas": [{"formula": "Sr2Ir3", "space_group": "Cmce", "share_of_atoms": 0.781, "formation_energy_eV_per_atom": -0.282, "structure_is_from": "OQMD"}, {"formula": "Sr6Ir", "space_group": "Pnma", "share_of_atoms": 0.219, "formation_energy_eV_per_atom": -0.128, "structure_is_from": "Alexandria"}], "energy_above_that_mixture_meV_per_atom": -7}, "structure": {"cell": {"a": 4.31, "c": 16.382}, "sites": [["Sr", "4f", "1/3", "2/3", 0.6264], ["Ir", "2b", 0, 0, 0.25], ["Ir", "2c", "1/3", "2/3", 0.25]], "relaxed_in": "r²SCAN+rVV10", "before_relaxation": {"source": "a calculated one from the Alexandria database", "space_group": "P6_3/mmc", "cell": {"a": 4.345, "c": 16.251}, "sites": [["Sr", "4f", "1/3", "2/3", 0.6259], ["Ir", "2b", 0, 0, 0.25], ["Ir", "2c", "1/3", "2/3", 0.25]]}}, "notes_on_the_results": {"notes": ["The strongest bonds, judged by their lengths, form layers, and the shortest contact between those is Sr–Sr at 4.83 Å.", "The formation energy is relative to fcc Sr (ferromagnetic in r²SCAN+rVV10, unlike the real metal; the moments lower that metal by about 8 meV per Sr atom) and fcc Ir.", "The crystal lies 42 meV per atom above another structure of this formula, one built by analogy with a form of CaIr, in space group P6_3/mmc too but with its atoms arranged differently. That structure has a formation energy of −0.297 eV per atom and 27.1 Å³ per atom, and is listed with 4 atoms in its primitive cell. On its own mesh of k-points, that structure's gap is zero in r²SCAN+rVV10."]}, "run_times": {"relaxation_and_ground_state": ["The learned potential PET-MAD, first guess at the structure, which DFT may not use (8 atoms): 18 s on 4 vCPUs (AMD EPYC).", "r²SCAN+rVV10 single point, 7 runs (8 atoms): from 14 s (54 k-points, spin-polarised) to 52 s (192 k-points, spin-polarised, light settings) on 4 vCPUs (Intel Xeon), summing to 3.5 min.", "r²SCAN+rVV10 single point, 9 runs (spin-polarised, light settings): from 11 s (16 atoms, 128 k-points) to 2.0 min (32 atoms, 64 k-points) on 16 vCPUs, summing to 6.6 min.", "r²SCAN+rVV10 relaxation, 5 runs (spin-polarised): from 22 s (8 atoms, 432 k-points, 4 steps) to 5.0 min (16 atoms, 80 k-points, 13 steps) on 16 vCPUs (Intel Xeon), summing to 8.8 min.", "r²SCAN+rVV10 single point, 2 runs (8 atoms, 192 k-points, spin-polarised, light settings): 49 s to 3.0 min each on 4 vCPUs (Intel Xeon).", "r²SCAN+rVV10 single point with band energies (8 atoms, 432 k-points, bands at 90 k-points, spin-polarised): 28 s on 16 vCPUs (Intel Xeon).", "r²SCAN+rVV10 single point with density of states (8 atoms, 98 k-points, 784-point k-mesh for the density of states, spin-polarised): 21 s on 16 vCPUs (Intel Xeon).", "r²SCAN+rVV10+SOC single point with density of states (8 atoms, 98 k-points, 784-point k-mesh for the density of states): 46 s on 16 vCPUs (Intel Xeon).", "Together these used 5.1 vCPU-hours."]}}